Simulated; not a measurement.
{"formula": "Ba2HfIrO6", "space_group": "R-3m", "property": "band gap", "method": {"name": "HSE06, without phonons or spin–orbit coupling", "program": "dft", "known_error": "In our one test on a magnet of a 4d or 5d metal HSE06's gap was about 2 eV wider than the measured one, and in 44 magnetic insulators of 3d metals it missed by 0.7 eV on average."}, "notes": ["The least direct gap is taken within one spin.", "HSE06 with spin–orbit coupling isn't set up here for magnets.", "Spin–orbit coupling, which is left out, may change this gap.", "An atomic sphere holds only a third to three quarters of a 4d or 5d ion's spin.", "Coordinates of k are in the reciprocal axes of the conventional cell.", "The remaining notes are on the crystal's structure and ground state.", "Without a U, r²SCAN can turn an insulating oxide or halide with moments into a metal.", "The magnetic orders were compared without spin–orbit coupling, which is strong on Ir, and can change which is lowest.", "r²SCAN can give a metal moments that are too large, or that the real one lacks, and can choose the wrong order."], "caution": "Some of these results are doubtful; see the notes after them.", "values": {"band_gap_eV": 0.87, "gap_type": "indirect", "valence_top_at": "zone-boundary point k = (0, 0.5, 1)", "conduction_bottom_at": "zone-boundary point k = (0, 0, 1.5)", "least_direct_gap_eV": 1.24, "least_direct_gap_at": "zone-boundary point k = (0, 0, 1.5)", "band_gap_with_spin_orbit_eV": null, "sizes_of_the_largest_moments_within_atomic_spheres_μB": {"Ir": 0.52}}, "structure": {"cell": {"a": 5.873, "c": 29.062}, "sites": [["Ba", "6c", 0, 0, 0.1329], ["Ba", "6c", 0, 0, 0.2838], ["Hf", "6c", 0, 0, 0.407], ["Ir", "3a", 0, 0, 0], ["Ir", "3b", 0, 0, 0.5], ["O", "18h", 0.1564, 0.8436, 0.4569], ["O", "18h", 0.1625, 0.8375, 0.0388]], "relaxed_in": "r²SCAN", "starting_structure": "a calculated one from the Alexandria database"}, "ground_state": {"method": "r²SCAN", "program": "dft", "energy_above_hull_meV_per_atom": 69, "band_gap_eV": 0.0, "band_gap_with_spin_orbit_eV": 0.0, "magnetic_order": "ferromagnetic"}, "notes_on_the_results": {"notes": ["Both edges belong to the minority spin.", "HSE06's state is the lower of two that were found with the d or f orbitals filled differently, by 14 meV per atom.", "HSE06 can hold up moments and open a false gap in a compound of a 4d or 5d metal that is really a metal, as many ruthenates and molybdates are.", "The structure was relaxed as a metal's, since r²SCAN leaves it no gap.", "The remaining notes are on the crystal's structure and ground state.", "The Ir ions lie on a symmetry axis and, by a rough count from the net moment, may have their d level partly filled. Uniform strains that split it led to no clearly lower state, but no run started from a Jahn–Teller distortion that alternates from ion to ion. So r²SCAN could have missed a gap that needs such a distortion, or an order of the orbitals or charges.", "Spin–orbit coupling takes the ground state's density of states at the Fermi level from 0.34 to 0.26 per eV per atom."]}, "run_times": {"this_property": ["HSE06 single point with band energies (20 atoms, 64 k-points, bands at 8 k-points, spin-polarised): 9.7 min on 16 vCPUs (AMD EPYC).", "PBEsol+U single point, 3 runs (20 atoms, 16 k-points, spin-polarised): 14 to 69 s each on 4 vCPUs (AMD EPYC), summing to 1.8 min.", "PBEsol+U search for the lowest filling of the orbitals (20 atoms, 16 k-points, spin-polarised, light settings): 3.1 min on 4 vCPUs (AMD EPYC).", "PBEsol+U single point, 5 runs (20 atoms, 16 k-points, spin-polarised): 13 to 19 s each on 4 vCPUs (AMD EPYC), summing to 79 s.", "HSE06 single point with band energies, 2 runs (20 atoms, 64 k-points, spin-polarised): 98 s (bands at 9 k-points) and 1.8 min (bands at 8 k-points) on 32 vCPUs (AMD EPYC).", "Together these used 4.8 vCPU-hours."]}}